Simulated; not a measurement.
{"film": "amorphous In–Ga–Zn oxide (In:Ga:Zn = 3:1:2)", "defect": "one H in an oxygen vacancy", "method": "Plane-wave PAW DFT in VASP 6.6.1, with the potentials In_d, Ga_d_GW, Zn, O and H, at 450 eV, in a periodic amorphous cell of about 72 metal atoms, made self-consistent at the one k-point (¼, ¼, ¼). Each run begins with a rough one in PBEsol, which in a charged cell gives a BRMIX warning, as it starts from neutral atoms. Every run is a single point at a structure that r²SCAN relaxed in our DFT code, in a cell that a learned potential had quenched. A defect's structure is a minimum from a search about one site. It needn't be the lowest there, nor its charge the stable one. The cell has one defect for about 100 O, and a uniform background cancels any charge. Its O are matched to the perfect film's by the least movement, which also names any vacant site, and a distance from the defect is from the nearest of that site and its H. r²SCAN and LAK are meta-GGAs, and HSE06 is a screened hybrid. A shift is a core electron's binding energy, as XPS sees it, less its element's mean in the perfect cell. An initial-state shift has no hole, and is that of the depth of r²SCAN's 1s level, for the metals too. A shift with the hole comes from the cost in total energy of taking an electron from one atom's O 1s, In 3d, Ga 2p or Zn 2p shell and out of the cell, while the valence electrons relax, without spin, and the atoms and the other core electrons are held. That cost less the 1s level's depth is set against its mean over eight O, or two atoms of that metal, drawn at random from the perfect cell, and the difference is added to the initial-state shift. A defect's cell is aligned with the perfect one on the levels of the half of the atoms that lie furthest from the defect. The atoms described are any hydroxyl's O, the nearest metal to any H on metal and, where electrons are trapped, the nearby metal or pair of metals whose spheres gain most s electrons in r²SCAN. Beside an H, those must also match the metals that hold the electrons in our DFT code. If that leaves no O or no metal, the most changed one is added, which is that within 4 Å whose 1s level the defect moves most, up or down. In, Ga and Zn count as bonded to O within 2.65, 2.35 and 2.5 Å, and to H within 2.45, 2.2 and 2.25, and H to O within 1.3.", "film's_making": "The film is modelled by 7 cubic, periodic and stoichiometric cells of 168 atoms, with no surface and no hydrogen of their own. A learned potential cooled each from a melt, at 10 K/ps from 1,900 to 700 K, at no pressure. 1 more of this film's cells was dropped for beginning to crystallise. r²SCAN relaxed the cells to zero pressure, though a cube keeps a shear stress of about 1 GPa, and aged them: it put a vacancy (neutral, and +2) or a proton at each O, or a hydride beside each metal atom, relaxed, undid that and relaxed again, and kept any form that was over 0.04 eV lower with no O–O or metal–metal bond. A wider search can still find lower ones. A sputtered or ALD film isn't made so, and its structure may differ.", "known_errors": "An initial-state shift can have the wrong sign beside a defect: in our first 450 or so defects, r²SCAN's hole added 0.4 to 1.0 eV at a hydroxyl, and took 0.3 to 1.0 eV from a metal with trapped electrons, 0.2 ± 0.1 from a hydride's metal and 0.1 ± 0.2 from an O beside a vacancy. Beside a charged defect that was alone, with no free carriers, the shifts would be roughly 0.2 eV higher for each positive charge and lower for each negative one, which can be 100% of them, and that isn't added. The few drawn atoms leave the zero of the shifts with a hole unsure by about 0.04 eV, or 8% of a shift of 0.5 eV. In five defects' cells, a cutoff of 600 eV or four k-points moved r²SCAN's shifts by at most 0.01 eV, or 2% of their mean size. Between gases, such shifts were within about 5% of those of PySCF with all electrons, though each metal had only two or three gases. No larger cell was tried, and no second code has repeated a film.", "lab_check": "Against hydroxyls' measured O 1s shifts in eight crystalline hydroxides and oxyhydroxides, r²SCAN's were 14% (0.16 eV) off on average, mostly too small, which passes our bar of 25%. LAK's and HSE06's were 12% off. In amorphous InGaZnO₄, ZnGa₂O₄ and ZnAl₂O₄, seven separations of O 1s from a metal's line, less the same in that metal's own oxide, were 92% (0.23 eV) off in r²SCAN, which misses that bar, though the sources themselves scatter by 0.1 to 0.3 eV. The shifts of metal–metal bonds in GaSe and InSe had the right sign and were 33% too small, but are too few for a test. No shift at a vacancy or a hydride was checked.", "series": "XPS shifts: single H atoms in oxygen vacancies in amorphous In–Ga–Zn oxide (In:Ga:Zn = 3:1:2)", "cell": {"name": "cell 3, site 82", "atoms_with_no_defect": "In36 Ga12 Zn24 O96", "side_Å": 13.04, "film's_density_g/cm³": 6.19}, "charge": "−1", "hydrogen_is": "H on metal", "metals_about_the_vacant_site_in_the_perfect_film": "In3", "atoms_within_4_Å_of_the_defect_or_described_below,_by_their_numbers_in_this_cell,_xyz_in_Å": "the vacant site: -0.57 -1.91 0.20; H 167: 0.00 0.00 0.00; Ga 40: 0.11 1.63 0.09; In 19: 0.78 -2.66 -0.60; In 26: -1.21 -2.49 1.71; In 18: -1.73 -0.61 -1.13; O 75: -1.13 1.31 -1.69; O 135: 2.07 1.44 0.40; O 124: -2.82 -0.67 0.72; O 72: -1.01 1.99 1.48; O 83: -0.12 -1.54 -2.47; O 158: 2.40 -1.23 -0.67; O 119: -0.43 -4.22 -1.71; Ga 38: 2.84 0.51 -1.05; O 76: -0.71 -4.93 1.12; O 96: -1.37 -0.88 3.12; O 85: 2.12 -3.56 0.95; O 93: -2.93 -2.08 -2.22; O 79: 0.43 3.26 -0.82; O 132: 1.99 0.82 -2.69; In 35: -2.49 0.74 2.30; O 100: -0.01 -3.45 3.33; Ga 42: -1.32 -5.33 -0.55; O 99: -2.85 -3.73 2.32; O 84: 2.08 -1.18 2.84; In 13: 0.19 2.46 -2.79; Ga 43: 1.10 -0.60 -3.52; Zn 59: 1.03 -4.75 2.08; In 1: -1.40 -3.19 -3.34; In 28: 3.19 -1.82 1.19; O 80: -3.56 0.56 -1.67", "about_this_form": ["A wider search in r²SCAN has since found a lower form at this site and charge.", "Its H is bonded as at charge +1, and metals nearby trap the two further electrons. Except in Ga-rich films with no In, such forms nearly always lie over their site's form at +1 in HSE06, even with the Fermi level at the conduction edge."], "atoms": [{"line": "O 1s of atom 80", "is": "the most changed O within 4 Å", "neighbours_(and_how_many_O_each_metal_has)": "Ga at 1.93 Å (5 O), In at 2.18 Å (6 O), In at 2.20 Å (6 O), In at 2.23 Å (5 O)", "from_the_defect_Å": 3.97, "in_the_perfect_film": "Ga at 1.85 Å (4 O), In at 2.19 Å (6 O), In at 2.28 Å (6 O), In at 2.36 Å (6 O)", "moved_from_there_Å": 0.22, "initial-state_shift_in_r²SCAN_eV": -0.34, "of_which_the_change_from_the_perfect_film_eV": -0.52, "shift_with_the_hole_eV": {"r²SCAN": -0.36, "LAK": -0.37, "HSE06": -0.36}}, {"line": "Ga 2p of atom 40", "is": "the nearest metal to an H on metal", "neighbours": "O at 1.82, 1.89, 2.00 and 2.20 Å; H at 1.64 Å; nearest metal In at 3.00 Å", "from_the_defect_Å": 1.64, "in_the_perfect_film": "O at 1.80, 1.85, 1.85 and 1.90 Å; nearest metal In at 2.93 Å", "moved_from_there_Å": 0.25, "initial-state_shift_in_r²SCAN_eV": -0.04, "of_which_the_change_from_the_perfect_film_eV": 0.02, "shift_with_the_hole_eV": {"r²SCAN": -0.3, "LAK": -0.27, "HSE06": -0.33}}, {"line": "In 3d of atom 26", "is": "a metal with a share of the trapped electrons", "neighbours": "O at 2.14, 2.14, 2.23, 2.56 and 2.62 Å; nearest metal In at 3.05 Å", "from_the_defect_Å": 1.74, "in_the_perfect_film": "O at 2.03, 2.08, 2.10, 2.16 and 2.49 Å; nearest metal Zn at 3.25 Å", "moved_from_there_Å": 0.31, "s_electrons_gained_in_r²SCAN": 0.11, "initial-state_shift_in_r²SCAN_eV": 0.16, "of_which_the_change_from_the_perfect_film_eV": 0.31, "shift_with_the_hole_eV": {"r²SCAN": -0.51, "LAK": -0.51, "HSE06": -0.53}}, {"line": "In 3d of atom 19", "is": "a metal with a share of the trapped electrons", "neighbours": "O at 2.16, 2.23, 2.27, 2.28 and 2.36 Å; nearest metal In at 3.05 Å", "from_the_defect_Å": 1.74, "in_the_perfect_film": "O at 2.05, 2.13, 2.16, 2.20, 2.23 and 2.23 Å; nearest metal In at 3.12 Å", "moved_from_there_Å": 0.35, "s_electrons_gained_in_r²SCAN": 0.08, "initial-state_shift_in_r²SCAN_eV": 0.5, "of_which_the_change_from_the_perfect_film_eV": 0.72, "shift_with_the_hole_eV": {"r²SCAN": -0.1, "LAK": -0.09, "HSE06": -0.12}}], "other_atoms_within_4_Å": {"columns": "the atom (and its neighbours), its distance from the defect in Å, its initial-state shift in r²SCAN, and the change in that from the perfect film, in eV", "rows": ["In 18 (5 O and 1 H, was 6 O) 2.16 0.54 0.48", "O 75 (In2Ga2, was In2Ga) 2.42 -0.09 -0.14", "O 135 (Ga3) 2.55 0.35 -0.46", "O 124 (In4, was In3) 2.63 0.18 0.16", "O 72 (In2Ga) 2.68 -0.42 -0.30", "O 83 (In3Ga) 2.73 0.68 0.38", "O 158 (In2Ga) 2.78 -0.18 0.01", "O 119 (In3Ga) 2.99 0.63 0.06", "Ga 38 (4 O) 3.07 0.02 -0.08", "O 76 (In2GaZn) 3.16 -0.10 -0.21", "O 96 (In2Zn) 3.20 -0.34 -0.07", "O 85 (In3Zn) 3.24 -0.13 -0.04", "O 93 (In4) 3.38 0.29 -0.05", "O 79 (In2Ga) 3.39 -0.50 -0.06", "O 132 (In2Ga2) 3.44 0.77 0.16", "In 35 (5 O) 3.47 0.19 -0.01", "O 100 (In3Zn) 3.54 -0.18 -0.11", "Ga 42 (4 O) 3.58 -0.05 0.00", "O 99 (In3, was In4) 3.61 -0.20 -0.23", "O 84 (In3) 3.71 -0.40 0.03", "In 13 (5 O, was 6 O) 3.72 0.12 -0.07", "Ga 43 (4 O) 3.74 0.46 0.12", "Zn 59 (5 O) 3.76 -0.48 -0.05", "In 1 (6 O) 3.85 0.08 0.05", "In 28 (5 O) 3.86 -0.29 0.01"]}, "initial-state_shifts_in_r²SCAN_of_the_cell's_95_O": {"mean_change_from_the_perfect_film_of_the_17_within_4_Å_eV": -0.08, "greatest_eV": {"here": 0.94, "at_the_same_sites_in_the_perfect_film": 0.96}, "number_over_+0.8_eV": {"here": 1, "at_the_same_sites_in_the_perfect_film": 2}}, "rough_addition_to_the_shifts_beside_the_defect_if_it_were_alone,_with_no_background_or_free_carriers,_as_a_point_charge_in_the_film's_calculated_static_permittivity_eV": -0.19, "mean_seconds_for_one_hole_on_16_vCPUs,_with_the_last_two_starting_from_r²SCAN's_orbitals": {"the start in PBEsol": 258, "r²SCAN": 457, "LAK": 634, "HSE06": 2816}, "run_times": ["r²SCAN ground state, with core levels and field gradients, in VASP, 2 runs (168 atoms): 530 to 614 s each on 16 vCPUs (AMD EPYC, Intel Xeon).", "single points with a core hole in r²SCAN, then LAK, then HSE06, in VASP, 4 runs (168 atoms): 3,166 to 4,920 s each on 16 vCPUs (AMD EPYC).", "LAK ground state, with core levels and field gradients, in VASP (168 atoms): 591 s on 16 vCPUs (AMD EPYC).", "HSE06 ground state, with core levels and field gradients, in VASP (168 atoms): 2,870 s on 16 vCPUs (Intel Xeon)."]}